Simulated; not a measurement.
{"formula": "Na2ScInI6", "space_group": "R3", "property": "relaxed structure and formation energy", "method": {"name": "r²SCAN+rVV10", "program": "our DFT code"}, "notes": ["A learned potential took the relaxation's first steps, and DFT finished it. No distortion of lower symmetry was looked for, except any that an order of spins or orbitals brings, so the crystal may be unstable against one.", "The values with spin–orbit coupling rest on a further run, with no atom moved. All the others leave it out. In our tests on six compounds, our DFT code and VASP differed by 0.01 eV per atom on average in the coupling's effect on the formation energy.", "The hull is built from a list of measured and predicted phases of these elements, in the same method. Most of those were relaxed by a learned potential and then loosely by DFT, which in a few left the potential's cell as it was.", "In our tests the cohesive energies of 22 transition metals missed by 0.4 eV per atom on average, and a compound carries its elements' errors in proportion.", "A label such as Na1 counts that element's sites, in the structure's order.", "The formation energy is relative to bcc Na, hcp Sc (ferromagnetic in r²SCAN+rVV10, unlike the real metal; the moments lower that metal by about 40 meV per Sc atom), fcc In and solid I₂.", "Our list of phases has no other structure of this formula, so none was compared.", "The gap of a halide in r²SCAN+rVV10 is typically 25 to 35% too narrow, by our tests."], "values": {"formation_energy_eV_per_atom": -1.217, "energy_above_hull_meV_per_atom": 51, "cohesive_energy_eV_per_atom": 3.0, "band_gap_eV": 1.86, "gap_is_direct": false, "least_direct_gap_eV": 1.95, "density_g_per_cm3": 4.21, "volume_Å3_per_atom": 38.12, "magnetic_order": "none", "formation_energy_with_spin_orbit_eV_per_atom": -1.201, "band_gap_with_spin_orbit_eV": 1.8, "least_direct_gap_with_spin_orbit_eV": 1.88, "dimensions_of_bonding": 3, "is_polar": true, "nearest_neighbours_Å": {"Sc–I": 2.89, "Na–I": 3.13, "In–I": 3.3}, "neighbours": {"Na1": "6 I (3 at 3.13 and 3 at 3.19 Å) [NaI₆ octahedron, angles 79 to 95°]", "Na2": "6 I (3 at 3.15 and 3 at 3.24 Å) [NaI₆ octahedron, angles 77 to 97°]", "Sc": "6 I (3 at 2.89 and 3 at 2.92 Å) [ScI₆ octahedron]", "In": "6 I (3 at 3.30 and 3 at 3.51 Å) [InI₆ octahedron, angles 84 to 98°]", "I1": "1 Sc at 2.89 Å, 2 Na at 3.15 and 3.19 Å and 1 In at 3.51 Å", "I2": "1 Sc at 2.92 Å, 2 Na at 3.13 and 3.24 Å and 1 In at 3.30 Å"}, "shortest_distances_of_other_pairs_Å": {"Na–In": 3.92}, "lowest_mixture_of_other_formulas": [{"formula": "NaI", "space_group": "Fm-3m", "share_of_atoms": 0.4, "formation_energy_eV_per_atom": -1.472, "structure_is_from": "the Materials Project"}, {"formula": "ScI3", "space_group": "R-3", "share_of_atoms": 0.4, "formation_energy_eV_per_atom": -1.437, "structure_is_by_analogy": true}, {"formula": "InI", "space_group": "Cmcm", "share_of_atoms": 0.2, "formation_energy_eV_per_atom": -0.522, "structure_is_from": "the Materials Project"}], "energy_above_that_mixture_meV_per_atom": 51}, "structure": {"cell": {"a": 7.81, "c": 21.651}, "sites": [["Na", "3a", 0, 0, 0], ["Na", "3a", 0, 0, 0.4845], ["Sc", "3a", 0, 0, 0.6699], ["In", "3a", 0, 0, 0.181], ["I", "9b", 0.0008, 0.3072, 0.7444], ["I", "9b", 0.023, 0.7146, 0.5885]], "relaxed_in": "r²SCAN+rVV10", "before_relaxation": {"source": "a calculated one from the Alexandria database", "space_group": "R3", "cell": {"a": 8.012, "c": 21.941}, "sites": [["Na", "3a", 0, 0, 0], ["Na", "3a", 0, 0, 0.4853], ["Sc", "3a", 0, 0, 0.6743], ["In", "3a", 0, 0, 0.1857], ["I", "9b", 0.0091, 0.3068, 0.7477], ["I", "9b", 0.0171, 0.7183, 0.593]]}}, "notes_on_the_results": {"notes": ["Through its 6 I, Na1 shares a face with 1 In, edges with 3 Sc, and corners with 6 Na (Na–I–Na 123 to 141°) and 3 In. Through its 6 I, Na2 shares a face with 1 Sc, edges with 3 In, and corners with 6 Na (Na–I–Na 123 to 141°) and 3 Sc. Through its 6 I, Sc shares a face with 1 Na, edges with 3 Na, and corners with 3 Na and 6 In. Through its 6 I, In shares a face with 1 Na, edges with 3 Na, and corners with 3 Na and 6 Sc.", "No moments survive from a start with parallel spins.", "The band gap is indirect, from a point near k = (0.26, −0.03, 0.27) to the zone-boundary point k = (0.5, 0, 0.5). At their nearest, the two edges' k-points lie 0.25 Å⁻¹ apart. The least direct gap lies at a point near k = (0.35, −0.04, 0.27). Here k is in the reciprocal axes of the conventional cell."], "on_the_method": {"known_error": "On compounds with a large volume per atom in our tests, it missed measured formation enthalpies by 0.06 eV per atom and volumes by 1.7% on average. Its competing phases and elements may have used any of our builds. Put on one zero, their energies agreed within 0.13 meV per atom in nine of ten, but about one magnetic run in fifty ended in another state."}}, "run_times": {"relaxation_and_ground_state": ["The learned potential PET-MAD, first guess at the structure, which DFT may not use (10 atoms): 18 s on 4 vCPUs (AMD EPYC).", "Our DFT code, r²SCAN+rVV10 single point, 2 runs (10 atoms): 12 s (16 k-points) and 16 s (3×3×3 k-mesh, spin-polarised) on 4 vCPUs (Intel Xeon).", "Our DFT code, r²SCAN+rVV10 relaxation (10 atoms, 3×3×3 k-mesh, 7 steps): 24 s on 4 vCPUs (Intel Xeon).", "Our DFT code, r²SCAN+rVV10 relaxation (10 atoms, 100 k-points, 2 steps): 15 s on 16 vCPUs (Intel Xeon).", "Our DFT code, r²SCAN+rVV10 single point with band energies, 3 runs (10 atoms, 3×3×3 k-mesh): from 15 s (bands at 54 k-points) to 21 s (bands at 83 k-points) on 16 vCPUs (Intel Xeon), summing to 51 s.", "Our DFT code, r²SCAN+rVV10 single point with band energies (10 atoms, 3×3×3 k-mesh, bands at 13 k-points): 26 s on 4 vCPUs (Intel Xeon).", "Our DFT code, r²SCAN+rVV10+SOC single point with band energies (10 atoms, 16 k-points, bands at 12 k-points): 16 s on 16 vCPUs (Intel Xeon).", "Together these used 28 vCPU-minutes."]}}